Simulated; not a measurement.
{"formula": "CaYAg2", "space_group": "P4/mmm", "property": "Bader charges", "method": {"name": "r²SCAN, with Bader's analysis of the density", "program": "our DFT code", "known_error": "In our tests on over 100 crystals, our DFT code's and VASP's mean charges of an element differed by 0.01 e in the median, and by about 0.3 e at most, in perchlorates, where our DFT code's match a calculation with all the electrons."}, "notes": ["A Bader charge is not an oxidation state: in a salt it's usually smaller, and in an alloy it also counts how the atoms share the space.", "Our own script averages the atoms' charges, and gives any maximum of the density on a bond between two like atoms of a non-metal or metalloid to those atoms.", "Electrons between the atoms, as in an electride, count as an atom's unless the density has a maximum there."], "caution": "The crystal's structure or ground state is in some doubt; see the notes after the results.", "structure": {"cell": {"a": 3.645, "c": 7.387}, "sites": [["Ca", "1a", 0, 0, 0], ["Y", "1b", 0, 0, 0.5], ["Ag", "2h", 0.5, 0.5, 0.2705]], "relaxed_in": "r²SCAN", "starting_structure": "a calculated one from the Alexandria database"}, "values": {"mean_charges_e": {"Ca": 1.34, "Y": 1.6, "Ag": -1.47}, "mean_basin_volumes_Å3": {"Ca": 15.5, "Y": 17.0, "Ag": 32.8}}, "ground_state": {"method": "r²SCAN", "program": "our DFT code", "energy_above_hull_meV_per_atom": 13, "magnetic_order": "none"}, "notes_on_the_results": {"notes": ["The remaining notes are on the crystal's structure and ground state.", "Learned potentials relaxed some other structures of this formula and put them higher, and DFT didn't calculate them, so one may still be lower."]}, "run_times": {"this_property": ["Our DFT code, r²SCAN single point with Bader charges (4 atoms, 2,028 k-points): 22 s on 4 vCPUs (AMD EPYC)."]}}